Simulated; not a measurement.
{"formula": "K2SbCl5", "space_group": "P2_1/c", "property": "electric field gradients and quadrupole couplings", "method": {"name": "r²SCAN+rVV10", "program": "dft", "known_error": "In our tests on 74 crystals, 83 quadrupole couplings of various elements lay typically 10% from the measured ones, and within 25% four times in five, though small ones can be far off."}, "notes": ["The gradients are for atoms at rest. Vzz is the tensor's principal value of largest size. A coupling is the size of eQVzz/h, for the isotope's tabulated quadrupole moment Q (Stone, IAEA, INDC(NDS)-0833, 2021). A site's number counts its element's sites in the structure's order.", "Spin–orbit coupling is left out, which can move the gradients at and beside Sb. In our tests it moved some heavy elements' by next to nothing, and Bi's in Bi₂Se₃ by over half.", "The remaining notes are on the crystal's structure and ground state.", "The gap of a halide in r²SCAN+rVV10 is typically 25 to 35% too narrow, by our tests."], "structure": {"cell": {"a": 8.833, "b": 12.242, "c": 8.819, "beta": 110.81}, "sites": [["K", "4e", 0.1223, 0.1267, 0.1565], ["K", "4e", 0.3163, 0.6738, 0.9107], ["Sb", "4e", 0.3177, 0.0074, 0.7998], ["Cl", "4e", 0.0791, 0.1387, 0.7877], ["Cl", "4e", 0.1116, 0.6181, 0.1417], ["Cl", "4e", 0.2594, 0.5953, 0.5525], ["Cl", "4e", 0.3288, 0.0769, 0.5326], ["Cl", "4e", 0.4855, 0.1547, 0.2017]], "relaxed_in": "r²SCAN+rVV10", "starting_structure": "a calculated one from the Materials Project"}, "values": {"sites": {"K1": {"Vzz_1e21_V_per_m2": 1.28, "asymmetry": 0.78, "isotope": "39K", "quadrupole_coupling_size_MHz": 1.86, "highest_NQR_line_MHz": 1.02}, "K2": {"Vzz_1e21_V_per_m2": -0.57, "asymmetry": 0.64, "isotope": "39K", "quadrupole_coupling_size_MHz": 0.838, "highest_NQR_line_MHz": 0.447}, "Sb": {"Vzz_1e21_V_per_m2": -14.9, "asymmetry": 0.12, "isotope": "121Sb", "quadrupole_coupling_size_MHz": 196, "highest_NQR_line_MHz": 58.5}, "Cl1": {"Vzz_1e21_V_per_m2": 11.2, "asymmetry": 0.19, "Vzz_axis": "towards a neighbouring Sb", "isotope": "35Cl", "quadrupole_coupling_size_MHz": 22.1, "highest_NQR_line_MHz": 11.1}, "Cl2": {"Vzz_1e21_V_per_m2": 20.7, "asymmetry": 0.1, "Vzz_axis": "towards a neighbouring Sb", "isotope": "35Cl", "quadrupole_coupling_size_MHz": 40.9, "highest_NQR_line_MHz": 20.5}, "Cl3": {"Vzz_1e21_V_per_m2": 7.92, "asymmetry": 0.17, "Vzz_axis": "towards a neighbouring Sb", "isotope": "35Cl", "quadrupole_coupling_size_MHz": 15.6, "highest_NQR_line_MHz": 7.86}, "Cl4": {"Vzz_1e21_V_per_m2": 14.2, "asymmetry": 0.08, "Vzz_axis": "towards a neighbouring Sb", "isotope": "35Cl", "quadrupole_coupling_size_MHz": 28.1, "highest_NQR_line_MHz": 14.1}, "Cl5": {"Vzz_1e21_V_per_m2": 10.9, "asymmetry": 0.17, "Vzz_axis": "towards a neighbouring Sb", "isotope": "35Cl", "quadrupole_coupling_size_MHz": 21.6, "highest_NQR_line_MHz": 10.8}}}, "ground_state": {"method": "r²SCAN+rVV10", "program": "dft", "energy_above_hull_meV_per_atom": 0, "magnetic_order": "none"}, "notes_on_the_results": {"notes": ["By Löwdin's projections, Cl1's p orbital along the axis of Vzz holds 1.70 electrons, and the two across it 1.94 each on average; Cl2's p orbital along the axis of Vzz holds 1.55 electrons, and the two across it 1.94 each on average; Cl4's p orbital along the axis of Vzz holds 1.66 electrons, and the two across it 1.94 each on average. These counts move charge from anions to cations, so they compare only between sites with like neighbours, and to about 0.03 electron. In our tests such counts followed large changes of a gradient, but not always those of about 10%."]}, "run_times": {"this_property": ["r²SCAN+rVV10 single point with electric field gradients (32 atoms, 48 k-points): 28 s on 16 vCPUs (AMD EPYC).", "r²SCAN+rVV10 single point (32 atoms, 48 k-points): 36 s on 16 vCPUs (AMD EPYC).", "Together these used 17 vCPU-minutes."]}}